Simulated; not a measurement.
{"material": "Tl(0001) on Ta-ended Ta₂N(0001) (ε-Fe₂N structure)", "family": "metal films on conducting carbides and nitrides", "design": {"metal": "Tl(0001)", "substrate": "Ta2N(0001):Ta"}, "interface": "Tl(0001) on Ta-ended Ta₂N(0001) (ε-Fe₂N structure)", "metal_structure": "hcp", "model": "A clean film on a clean face, at 0 K. It is strained to a common cell with at least six of its atoms to a layer, and never to a smaller one or a multiple of that, even where the two lattices match, so it usually meets the face at many different sites. The work of adhesion is the work to part them, or twice the metal's surface energy if that is less. The contact angle follows from it by the Young–Dupré equation.", "method": "r²SCAN+rVV10 with PAW at 450 eV, in the DFT code. The learned potential PET-MAD searched for the face's reconstruction and the film's placing, and DFT relaxed the lowest that it found, with the ceramic's lower half held and the film's outer layers rigid. There is no dipole correction. Each material's crystal and surface energy, and an insulator's band edges, were calculated once beforehand, and aren't among this design's timed runs.", "check_against_measurements": {"summary": "The work of adhesion was compared with published wetting, mostly read at second hand (Samsonov 1980, Xiao 1996, Nicholas 1998, Frage 2002, and others). Nearly all is of liquid drops, whose works were divided by 0.78, the median ratio of the liquids' measured tensions to the calculated surface energies. Only six pairs on these crystals were scored, too few for a verdict. Changes between Ag, Cu, Co and Ni on TiN were 0.89 J/m² off, against 1.68 for predicting none. The one change of substrate was 2.7 J/m² off, against a single doubtful angle for Co on ZrN, so the least change is supported only for a change of metal. On TiN and TiC, Ag, Cu, Co and Sn came out 0.5 to 1.2 J/m² too high. Pairs that reacted in the laboratory or were disputed were left out, though some are allowed here, such as Co on TiC. The angle was not scored, and the height is unchecked. Those six are all on the rock salt structure. Two that were found later, Cu on Mo₂C and Ag on Ti₂SnC, were missed by 0.1 and 0.2 J/m². The second was calculated to wet fully, so its value is just twice silver's surface energy. The other structures are unchecked, as are films of Sb, Bi and compounds.", "properties": {"work of adhesion": {"bar": "missed, with an error in a change of 1.30 J/m² where at most 0.45 was allowed, on 4 independent changes where 8 were needed", "least_change_taken_as_resolved": "1.5 J/m²"}}}, "warnings": ["This face's ending names its highest atoms, or an ionic crystal's highest cation, which needn't make up its whole outer plane."], "work_of_adhesion_J_per_m2": 0.94, "work_to_part_J_per_m2": 2.26, "work_to_part_before_sides_relax_J_per_m2": 2.5, "work_to_part_by_PET_MAD_J_per_m2": 1.99, "given_back_as_sides_relax_J_per_m2": {"film": 0.17, "ceramic": 0.06}, "contact_angle_degrees": 0, "metal_surface_energy_J_per_m2": 0.47, "ceramic_surface_energy_mean_of_both_faces_J_per_m2": 3.24, "first_layer_above_highest_ceramic_atom_angstrom": 2.51, "first_layer_to_nearest_ceramic_atom": {"Tl–Ta": {"least_angstrom": 2.85, "mean_angstrom": 2.93, "film_atoms": 7, "film_atoms_near_the_least": 7, "near_means_within_angstrom": 0.35}, "Tl–N": {"least_angstrom": 3.69, "mean_angstrom": 4.14, "film_atoms": 7, "film_atoms_near_the_least": 1, "near_means_within_angstrom": 0.35}}, "in_the_top_angstrom_of_a_cell_of_the_bare_face": "3 Ta", "area_angstrom2": 72.4, "film_principal_strains": [-0.0095, -0.0095], "angle_as_laid_between_film_shortest_in_plane_bond_and_face_shortest_repeat_degrees": 10.9, "k_mesh": [3, 3, 1], "crystals": ["Ta₂N is indexed in P-31m, with a = 5.279 Å, c = 4.921 Å, as DFT relaxed it. It started from the Materials Project's entry mp-1079438, which PET-MAD relaxed first."], "structure_relaxed_by_PET_MAD": {"cell_angstrom": [[-7.918, 4.572, 0.0], [-7.918, -4.572, 0.0], [0.0, 0.0, 30.318]], "elements": ["Ta", "Ta", "Ta", "Ta", "Ta", "Ta", "Ta", "Ta", "Ta", "N", "N", "N", "Ta", "Ta", "Ta", "Ta", "Ta", "Ta", "Ta", "Ta", "Ta", "N", "N", "N", "N", "N", "N", "Ta", "Ta", "Ta", "Ta", "Ta", "Ta", "Ta", "Ta", "Ta", "N", "N", "N", "Ta", "Ta", "Ta", "Ta", "Ta", "Ta", "Ta", "Ta", "Ta", "N", "N", "N", "N", "N", "N", "Tl", "Tl", "Tl", "Tl", "Tl", "Tl", "Tl", "Tl", "Tl", "Tl", "Tl", "Tl", "Tl", "Tl", "Tl", "Tl", "Tl", "Tl", "Tl", "Tl", "Tl", "Tl", "Tl", "Tl", "Tl", "Tl", "Tl", "Tl"], "positions_angstrom": [[-8.711, -2.922, 13.74], [-11.481, 1.549, 13.816], [-6.248, 1.531, 13.812], [-6.104, -1.591, 13.818], [-8.948, 3.065, 13.738], [-11.427, -1.556, 13.824], [-8.758, 0.038, 13.811], [-3.469, 0.093, 13.808], [-14.012, -0.121, 13.744], [-5.277, 0.007, 12.607], [-15.835, 0.004, 12.594], [-10.558, 0.005, 12.578], [-9.682, -1.507, 11.365], [-4.405, -1.506, 11.378], [-7.052, 3.065, 11.347], [-7.045, -3.063, 11.343], [-9.691, 1.519, 11.362], [-4.41, 1.517, 11.374], [-7.027, 0.001, 11.377], [-1.742, 0.009, 11.342], [-12.307, -0.001, 11.364], [-7.919, -1.518, 10.11], [-2.644, -1.52, 10.11], [-5.28, 3.049, 10.11], [-2.646, 1.533, 10.111], [-5.271, -3.041, 10.112], [-7.92, 1.52, 10.112], [-8.798, -3.048, 8.859], [-11.437, 1.523, 8.859], [-6.158, 1.523, 8.859], [-6.158, -1.523, 8.859], [-8.798, 3.049, 8.859], [-11.437, -1.523, 8.859], [-8.799, -0.0, 8.859], [-3.52, 0.0, 8.859], [-14.078, 0.0, 8.859], [-5.279, -0.0, 7.675], [-7.918, 4.571, 7.675], [-10.558, -0.0, 7.675], [-9.654, -1.565, 6.427], [-4.375, -1.565, 6.427], [-7.015, 3.007, 6.427], [-7.015, -3.008, 6.427], [-9.655, 1.564, 6.427], [-4.376, 1.564, 6.427], [-7.084, -0.0, 6.427], [-1.805, -0.0, 6.427], [-12.363, -0.0, 6.427], [-7.918, -1.524, 5.5], [-10.557, 3.048, 5.5], [-13.197, -1.524, 5.5], [-2.639, 1.524, 5.5], [-13.197, 1.524, 5.5], [-7.918, 1.524, 5.5], [-10.546, 0.04, 16.35], [-14.02, 0.945, 16.443], [-15.977, -1.964, 16.447], [-17.531, 1.192, 16.445], [-11.67, 3.224, 16.382], [-20.687, 2.014, 16.371], [-15.143, 3.991, 16.374], [-8.911, 0.834, 19.126], [-12.264, 1.546, 19.163], [-14.55, -1.04, 19.199], [-15.727, 2.185, 19.156], [-17.975, -0.455, 19.209], [-19.129, 2.847, 19.121], [-13.452, 4.798, 19.085], [-12.43, -0.339, 22.059], [-15.824, 0.314, 22.059], [-18.086, -2.298, 22.059], [-19.217, 0.968, 22.059], [-13.561, 2.927, 22.059], [-22.611, 1.621, 22.059], [-16.955, 3.58, 22.059], [-10.545, 0.314, 24.818], [-13.938, 0.968, 24.818], [-16.201, -1.645, 24.818], [-17.332, 1.621, 24.818], [-19.594, -0.992, 24.818], [-20.725, 2.274, 24.818], [-15.069, 4.233, 24.818]]}, "structure_relaxed_by_DFT": {"cell_angstrom": [[-7.918, 4.572, 0.0], [-7.918, -4.572, 0.0], [0.0, 0.0, 30.318]], "elements": ["Ta", "Ta", "Ta", "Ta", "Ta", "Ta", "Ta", "Ta", "Ta", "N", "N", "N", "Ta", "Ta", "Ta", "Ta", "Ta", "Ta", "Ta", "Ta", "Ta", "N", "N", "N", "N", "N", "N", "Ta", "Ta", "Ta", "Ta", "Ta", "Ta", "Ta", "Ta", "Ta", "N", "N", "N", "Ta", "Ta", "Ta", "Ta", "Ta", "Ta", "Ta", "Ta", "Ta", "N", "N", "N", "N", "N", "N", "Tl", "Tl", "Tl", "Tl", "Tl", "Tl", "Tl", "Tl", "Tl", "Tl", "Tl", "Tl", "Tl", "Tl", "Tl", "Tl", "Tl", "Tl", "Tl", "Tl", "Tl", "Tl", "Tl", "Tl", "Tl", "Tl", "Tl", "Tl"], "positions_angstrom": [[-8.738, -2.906, 13.707], [-11.501, 1.548, 13.781], [-6.288, 1.531, 13.773], [-6.11, -1.628, 13.772], [-8.971, 3.041, 13.693], [-11.432, -1.582, 13.789], [-8.763, 0.041, 13.787], [-3.464, 0.101, 13.784], [-13.989, -0.137, 13.704], [-5.283, 0.003, 12.616], [-15.838, 0.002, 12.593], [-10.562, 0.0, 12.577], [-9.68, -1.521, 11.369], [-4.396, -1.52, 11.381], [-7.042, 3.052, 11.347], [-7.041, -3.053, 11.348], [-9.681, 1.52, 11.365], [-4.402, 1.525, 11.382], [-7.04, -0.002, 11.38], [-1.753, 0.001, 11.344], [-12.316, 0.0, 11.367], [-7.92, -1.521, 10.12], [-2.642, -1.526, 10.119], [-5.276, 3.046, 10.12], [-2.647, 1.528, 10.121], [-5.274, -3.044, 10.121], [-7.918, 1.517, 10.12], [-8.798, -3.048, 8.859], [-11.437, 1.523, 8.859], [-6.158, 1.523, 8.859], [-6.158, -1.523, 8.859], [-8.798, 3.049, 8.859], [-11.437, -1.523, 8.859], [-8.799, 0.0, 8.859], [-3.52, 0.0, 8.859], [-14.078, 0.0, 8.859], [-5.279, -0.0, 7.675], [-7.918, 4.571, 7.675], [-10.558, -0.0, 7.675], [-9.654, -1.565, 6.427], [-4.375, -1.565, 6.427], [-7.015, 3.007, 6.427], [-7.015, -3.008, 6.427], [-9.655, 1.564, 6.427], [-4.376, 1.564, 6.427], [-7.084, -0.0, 6.427], [-1.805, -0.0, 6.427], [-12.363, -0.0, 6.427], [-7.918, -1.524, 5.5], [-10.557, 3.048, 5.5], [-13.197, -1.524, 5.5], [-2.639, 1.524, 5.5], [-13.197, 1.524, 5.5], [-7.918, 1.524, 5.5], [-10.592, 0.019, 16.265], [-14.234, 1.013, 16.315], [-15.923, -1.954, 16.339], [-17.611, 1.028, 16.327], [-11.779, 3.172, 16.28], [-20.68, 2.056, 16.289], [-15.178, 4.05, 16.276], [-8.747, 0.832, 18.995], [-12.116, 1.483, 18.981], [-14.336, -1.015, 19.032], [-15.679, 2.168, 18.991], [-17.807, -0.554, 19.061], [-18.955, 2.809, 19.014], [-13.291, 4.768, 18.997], [-12.465, -0.337, 21.79], [-15.859, 0.316, 21.79], [-18.121, -2.296, 21.79], [-19.252, 0.97, 21.79], [-13.596, 2.929, 21.79], [-22.646, 1.623, 21.79], [-16.99, 3.582, 21.79], [-10.58, 0.316, 24.549], [-13.974, 0.97, 24.549], [-16.236, -1.643, 24.549], [-17.367, 1.623, 24.549], [-19.63, -0.99, 24.549], [-20.761, 2.276, 24.549], [-15.105, 4.235, 24.549]]}, "work_of_adhesion_is_capped": "The calculated work to part is larger than the metal's own work of cohesion, so the work of adhesion is the latter. The work to part is the interface's, and a margin of under about 0.1 J/m² doesn't settle which would break first.", "notes_on_the_results": {"warnings": ["Relaxed from where they part, the two sides would give 2.37 J/m². The work to part is less, since a side lies lower when it's relaxed as it was first made."]}, "run_times": ["search of a film's placings with PET-MAD (82 atoms): 47 s on 16 vCPUs (AMD EPYC).", "r²SCAN+rVV10 relaxation of a slab, 5 runs (28 to 82 atoms): 65 to 267 s each on 16 vCPUs (AMD EPYC, Intel Xeon)."]}